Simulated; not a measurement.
{"series": "Responses to fields and strains: ZnO with n Cd on cation sites, in a cell of 48 formula units, as a film at -2% strain", "what_changes": "the number n", "about": "These values are gathered from the members' own records, and the series may have further members that aren't given here. A pair of members is compared in the methods that have both. The methods disagree on it if two put it in opposite orders, each by more than any stated margin, and it's otherwise too close to tell if one is within that margin. Signs are counted likewise. A percentage is null where the mean size is within the margin. Agreement between methods doesn't show that they're right.", "quantities": [{"quantity": "the wurtzite phase's static permittivity along c", "methods_and_checks": ["DFT, for one domain at 0 K, from structures that the learned potential PET-MAD proposed. Each functional has its own relaxations. Against measurements, the static permittivity of stress-free cells in r²SCAN+rVV10 had errors of +12 to +18% (2 values) in ZnO and its alloys."], "members": [{"member": "n = 0 (Zn48O48)", "r²SCAN+rVV10": 9.11, "r²SCAN": 9.23, "PBEsol": 10.45, "LDA": 9.73}, {"member": "n = 4 (Zn44Cd4O48)", "note": "Its own record lists a doubt. In PBEsol the wurtzite phase's gap is under 0.6 eV, where a functional's error in the gap can weigh heavily on the responses.", "r²SCAN+rVV10": 9.46, "r²SCAN": 9.57, "PBEsol": 11.02, "LDA": 10.26}, {"member": "n = 12 (Zn36Cd12O48)", "note": "Its own record lists a doubt. In LDA the wurtzite phase's gap is under 0.6 eV, where a functional's error in the gap can weigh heavily on the responses.", "r²SCAN+rVV10": 10.18, "r²SCAN": 10.26, "LDA": 11.53}], "agreement": {"margin": 0.05, "all methods": {"on_each_member's_sign": {"agree": 3, "disagree": 0}, "on_each_pair's_order": {"agree": 3, "disagree": 0}}, "r²SCAN against r²SCAN+rVV10": {"on_each_member's_sign": {"agree": 3, "disagree": 0}, "on_each_pair's_order": {"agree": 3, "disagree": 0}, "mean_difference": 0.103, "mean_absolute_difference_as_percent_of_the_mean_size": 1.1, "mean_absolute_difference_in_changes_between_members_as_percent_of_their_mean_size": 3.7}, "LDA against r²SCAN+rVV10": {"on_each_member's_sign": {"agree": 3, "disagree": 0}, "on_each_pair's_order": {"agree": 3, "disagree": 0}, "mean_difference": 0.923, "mean_absolute_difference_as_percent_of_the_mean_size": 9.6, "mean_absolute_difference_in_changes_between_members_as_percent_of_their_mean_size": 68.2}, "PBEsol against r²SCAN+rVV10": {"on_each_member's_sign": {"agree": 2, "disagree": 0}, "on_each_pair's_order": {"agree": 1, "disagree": 0}, "mean_difference": 1.45, "mean_absolute_difference_as_percent_of_the_mean_size": 15.6, "mean_absolute_difference_in_changes_between_members_as_percent_of_their_mean_size": 62.9}}}, {"quantity": "the wurtzite phase's e33, in C/m²", "methods_and_checks": ["DFT, for one domain at 0 K, from structures that the learned potential PET-MAD proposed. Each functional has its own relaxations. Against measurements, the constants e of stress-free cells in r²SCAN+rVV10 had errors of +9 to +43% (3 values) in ZnO and its alloys."], "members": [{"member": "n = 0 (Zn48O48)", "r²SCAN+rVV10": 1.1, "r²SCAN": 1.04, "PBEsol": 1.03, "LDA": 1.11}, {"member": "n = 4 (Zn44Cd4O48)", "note": "Its own record lists a doubt. In PBEsol the wurtzite phase's gap is under 0.6 eV, where a functional's error in the gap can weigh heavily on the responses.", "r²SCAN+rVV10": 1.12, "r²SCAN": 1.06, "PBEsol": 1.06, "LDA": 1.13}, {"member": "n = 12 (Zn36Cd12O48)", "note": "Its own record lists a doubt. In LDA the wurtzite phase's gap is under 0.6 eV, where a functional's error in the gap can weigh heavily on the responses.", "r²SCAN+rVV10": 1.19, "r²SCAN": 1.13, "LDA": 1.2}], "agreement": {"margin": 0.015, "all methods": {"on_each_member's_sign": {"agree": 3, "disagree": 0}, "on_each_pair's_order": {"agree": 3, "disagree": 0}}, "r²SCAN against r²SCAN+rVV10": {"on_each_member's_sign": {"agree": 3, "disagree": 0}, "on_each_pair's_order": {"agree": 3, "disagree": 0}, "mean_difference": -0.06, "mean_absolute_difference_as_percent_of_the_mean_size": 5.3, "mean_absolute_difference_in_changes_between_members_as_percent_of_their_mean_size": 0.0}, "LDA against r²SCAN+rVV10": {"on_each_member's_sign": {"agree": 3, "disagree": 0}, "on_each_pair's_order": {"agree": 3, "disagree": 0}, "mean_difference": 0.01, "mean_absolute_difference_as_percent_of_the_mean_size": 0.9, "mean_absolute_difference_in_changes_between_members_as_percent_of_their_mean_size": 0.0}, "PBEsol against r²SCAN+rVV10": {"on_each_member's_sign": {"agree": 2, "disagree": 0}, "on_each_pair's_order": {"agree": 1, "disagree": 0}, "mean_difference": -0.065, "mean_absolute_difference_as_percent_of_the_mean_size": 5.9, "mean_absolute_difference_in_changes_between_members_as_percent_of_their_mean_size": 50.0}}}, {"quantity": "the wurtzite phase's d33 with its plane clamped, in pm/V", "methods_and_checks": ["DFT, for one domain at 0 K, from structures that the learned potential PET-MAD proposed. Each functional has its own relaxations. Against measurements, the constants d of stress-free cells in r²SCAN+rVV10 had errors of +71 to +122% (2 values) in ZnO and its alloys."], "members": [{"member": "n = 0 (Zn48O48)", "r²SCAN+rVV10": 4.12, "r²SCAN": 3.96, "PBEsol": 4.02, "LDA": 3.91}, {"member": "n = 4 (Zn44Cd4O48)", "note": "Its own record lists a doubt. In PBEsol the wurtzite phase's gap is under 0.6 eV, where a functional's error in the gap can weigh heavily on the responses.", "r²SCAN+rVV10": 4.47, "r²SCAN": 4.29, "PBEsol": 4.33, "LDA": 4.22}, {"member": "n = 12 (Zn36Cd12O48)", "note": "Its own record lists a doubt. In LDA the wurtzite phase's gap is under 0.6 eV, where a functional's error in the gap can weigh heavily on the responses.", "r²SCAN+rVV10": 5.31, "r²SCAN": 5.07, "LDA": 4.98}], "agreement": {"margin": 0.05, "all methods": {"on_each_member's_sign": {"agree": 3, "disagree": 0}, "on_each_pair's_order": {"agree": 3, "disagree": 0}}, "r²SCAN against r²SCAN+rVV10": {"on_each_member's_sign": {"agree": 3, "disagree": 0}, "on_each_pair's_order": {"agree": 3, "disagree": 0}, "mean_difference": -0.193, "mean_absolute_difference_as_percent_of_the_mean_size": 4.2, "mean_absolute_difference_in_changes_between_members_as_percent_of_their_mean_size": 6.7}, "LDA against r²SCAN+rVV10": {"on_each_member's_sign": {"agree": 3, "disagree": 0}, "on_each_pair's_order": {"agree": 3, "disagree": 0}, "mean_difference": -0.263, "mean_absolute_difference_as_percent_of_the_mean_size": 5.7, "mean_absolute_difference_in_changes_between_members_as_percent_of_their_mean_size": 10.1}, "PBEsol against r²SCAN+rVV10": {"on_each_member's_sign": {"agree": 2, "disagree": 0}, "on_each_pair's_order": {"agree": 1, "disagree": 0}, "mean_difference": -0.12, "mean_absolute_difference_as_percent_of_the_mean_size": 2.8, "mean_absolute_difference_in_changes_between_members_as_percent_of_their_mean_size": 11.4}}}, {"quantity": "the wurtzite phase's thickness coupling kt², in %", "methods_and_checks": ["DFT, for one domain at 0 K, from structures that the learned potential PET-MAD proposed. Each functional has its own relaxations. This quantity wasn't checked against measurements in ZnO."], "members": [{"member": "n = 0 (Zn48O48)", "r²SCAN+rVV10": 5.3, "r²SCAN": 4.8, "PBEsol": 4.3, "LDA": 4.8}, {"member": "n = 4 (Zn44Cd4O48)", "note": "Its own record lists a doubt. In PBEsol the wurtzite phase's gap is under 0.6 eV, where a functional's error in the gap can weigh heavily on the responses.", "r²SCAN+rVV10": 5.7, "r²SCAN": 5.1, "PBEsol": 4.5, "LDA": 5.0}, {"member": "n = 12 (Zn36Cd12O48)", "note": "Its own record lists a doubt. In LDA the wurtzite phase's gap is under 0.6 eV, where a functional's error in the gap can weigh heavily on the responses.", "r²SCAN+rVV10": 6.6, "r²SCAN": 5.9, "LDA": 5.5}], "agreement": {"margin": 0.15, "all methods": {"on_each_member's_sign": {"agree": 3, "disagree": 0}, "on_each_pair's_order": {"agree": 3, "disagree": 0}}, "r²SCAN against r²SCAN+rVV10": {"on_each_member's_sign": {"agree": 3, "disagree": 0}, "on_each_pair's_order": {"agree": 3, "disagree": 0}, "mean_difference": -0.6, "mean_absolute_difference_as_percent_of_the_mean_size": 10.2, "mean_absolute_difference_in_changes_between_members_as_percent_of_their_mean_size": 15.4}, "LDA against r²SCAN+rVV10": {"on_each_member's_sign": {"agree": 3, "disagree": 0}, "on_each_pair's_order": {"agree": 3, "disagree": 0}, "mean_difference": -0.767, "mean_absolute_difference_as_percent_of_the_mean_size": 13.1, "mean_absolute_difference_in_changes_between_members_as_percent_of_their_mean_size": 46.2}, "PBEsol against r²SCAN+rVV10": {"on_each_member's_sign": {"agree": 2, "disagree": 0}, "on_each_pair's_order": {"agree": 1, "disagree": 0}, "mean_difference": -1.1, "mean_absolute_difference_as_percent_of_the_mean_size": 20.0, "mean_absolute_difference_in_changes_between_members_as_percent_of_their_mean_size": 50.0}}}, {"quantity": "the wurtzite phase's C33, in GPa", "methods_and_checks": ["DFT, for one domain at 0 K, from structures that the learned potential PET-MAD proposed. Each functional has its own relaxations. Against measurements, the stiffness of stress-free cells in r²SCAN+rVV10 had errors of −19 to +14% (5 values) in ZnO and its alloys."], "members": [{"member": "n = 0 (Zn48O48)", "r²SCAN+rVV10": 267.0, "r²SCAN": 263.0, "PBEsol": 257.0, "LDA": 283.0}, {"member": "n = 4 (Zn44Cd4O48)", "note": "Its own record lists a doubt. In PBEsol the wurtzite phase's gap is under 0.6 eV, where a functional's error in the gap can weigh heavily on the responses.", "r²SCAN+rVV10": 252.0, "r²SCAN": 248.0, "PBEsol": 243.0, "LDA": 268.0}, {"member": "n = 12 (Zn36Cd12O48)", "note": "Its own record lists a doubt. In LDA the wurtzite phase's gap is under 0.6 eV, where a functional's error in the gap can weigh heavily on the responses.", "r²SCAN+rVV10": 224.0, "r²SCAN": 222.0, "LDA": 241.0}], "agreement": {"margin": 1.5, "all methods": {"on_each_member's_sign": {"agree": 3, "disagree": 0}, "on_each_pair's_order": {"agree": 3, "disagree": 0}}, "r²SCAN against r²SCAN+rVV10": {"on_each_member's_sign": {"agree": 3, "disagree": 0}, "on_each_pair's_order": {"agree": 3, "disagree": 0}, "mean_difference": -3.33, "mean_absolute_difference_as_percent_of_the_mean_size": 1.3, "mean_absolute_difference_in_changes_between_members_as_percent_of_their_mean_size": 4.7}, "LDA against r²SCAN+rVV10": {"on_each_member's_sign": {"agree": 3, "disagree": 0}, "on_each_pair's_order": {"agree": 3, "disagree": 0}, "mean_difference": 16.3, "mean_absolute_difference_as_percent_of_the_mean_size": 6.6, "mean_absolute_difference_in_changes_between_members_as_percent_of_their_mean_size": 2.3}, "PBEsol against r²SCAN+rVV10": {"on_each_member's_sign": {"agree": 2, "disagree": 0}, "on_each_pair's_order": {"agree": 1, "disagree": 0}, "mean_difference": -9.5, "mean_absolute_difference_as_percent_of_the_mean_size": 3.7, "mean_absolute_difference_in_changes_between_members_as_percent_of_their_mean_size": 6.7}}}]}